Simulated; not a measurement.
{"formula": "LaHfSbO6", "space_group": "P312", "property": "phonon spectrum", "method": {"name": "harmonic phonons by finite displacements in r²SCAN", "program": "The DFT code for the forces and phonopy 4.13 for the interpolation, with our own scripts for the force constants and sums", "known_error": "In our tests of r²SCAN on insulators without moments, the highest optical frequency at Γ, without any longitudinal shift, was typically 1.3% from the measured one (91 crystals) and the entropy at 298 K 1.2% (62), with nine in ten within about 6 and 4%, but one soft polar mode was 30% too low."}, "notes": ["The force constants are from frozen waves at 4 distinct wavevectors, on a superlattice that is at least 10 Å across.", "The LO–TO splitting is from Born charges and ε∞ found by perturbation theory with r²SCAN.", "The optical frequencies at Γ are without the shift of the longitudinal modes.", "The sums over the modes are given whether or not the crystal survives to each temperature, and leave out anharmonicity and thermal expansion.", "An instability between the calculated wavevectors could be missed, as could a weak one to a uniform strain.", "The Debye temperature is that of a Debye spectrum with the same mean frequency, and can lie far from the usual one, which rests on the sound waves.", "The dispersion's lines are in the reciprocal axes of the conventional cell, and run from Γ up to the wave that doubles the primitive cell. A point with * is interpolated, which is least sure for the lowest branches, and can make a real mode imaginary. At ζ = 0 the longitudinal modes have their shift for that direction.", "The values leave out spin–orbit coupling.", "The remaining notes are on the crystal's structure and ground state.", "The gap in r²SCAN is typically 20 to 30% too narrow, by our tests."], "structure": {"cell": {"a": 5.394, "c": 5.153}, "sites": [["La", "1a", 0, 0, 0], ["Hf", "1d", "1/3", "2/3", 0.5], ["Sb", "1f", "2/3", "1/3", 0.5], ["O", "6l", 0.3747, 0.0131, 0.285]], "relaxed_in": "r²SCAN", "starting_structure": "a calculated one, made by putting other elements into a structure from the Materials Project or the Crystallography Open Database and relaxing it with the learned potential PET-OMat"}, "values": {"has_imaginary_modes": false, "highest_frequency_cm-1": 683, "optical_frequencies_at_gamma_cm-1": [98, 121, 121, 123, 203, 203, 243, 253, 253, 309, 309, 329, 432, 432, 453, 481, 481, 504, 504, 545, 600, 600, 657, 660], "highest_longitudinal_frequency_at_gamma_cm-1": 683, "frequencies_at_zone_boundary_cm-1": {"L": [25, 71, 100, 112, 114, 139, 160, 191, 195, 235, 243, 256, 272, 307, 366, 434, 457, 460, 491, 511, 517, 547, 561, 582, 651, 660, 666], "M": [63, 69, 95, 96, 113, 130, 173, 184, 201, 237, 259, 275, 280, 293, 352, 435, 450, 481, 483, 504, 531, 557, 559, 589, 645, 666, 679], "A": [74, 74, 98, 98, 98, 125, 175, 180, 180, 245, 245, 284, 290, 320, 320, 447, 447, 491, 491, 499, 499, 531, 591, 591, 653, 657, 670]}, "dispersion_cm-1": {"(ζ, 0, 0)": {"ζ = 0": [0, 0, 0, 98, 121, 123, 139, 203, 210, 243, 253, 275, 309, 329, 331, 432, 453, 481, 481, 493, 504, 545, 584, 600, 657, 660, 683], "ζ = 1/4*": [39, 58, 90, 104, 117, 122, 126, 193, 212, 241, 266, 267, 302, 304, 344, 429, 450, 482, 486, 503, 506, 552, 574, 595, 653, 662, 681], "ζ = 1/2": [63, 69, 95, 96, 113, 130, 173, 184, 201, 237, 259, 275, 280, 293, 352, 435, 450, 481, 483, 504, 531, 557, 559, 589, 645, 666, 679]}, "(ζ, ζ, 0)": {"ζ = 0": [0, 0, 0, 98, 121, 123, 139, 203, 210, 243, 253, 275, 309, 329, 331, 432, 453, 481, 481, 493, 504, 545, 584, 600, 657, 660, 683], "ζ = 1/3*": [75, 79, 99, 100, 104, 121, 185, 188, 188, 246, 258, 274, 280, 286, 355, 440, 460, 469, 479, 503, 539, 539, 565, 594, 643, 668, 676], "ζ = 1/2": [63, 69, 95, 96, 113, 130, 173, 184, 201, 237, 259, 275, 280, 293, 352, 435, 450, 481, 483, 504, 531, 557, 559, 589, 645, 666, 679]}, "(0, 0, ζ)": {"ζ = 0": [0, 0, 0, 105, 121, 121, 162, 203, 203, 253, 253, 258, 309, 309, 329, 432, 432, 481, 481, 504, 504, 523, 600, 600, 657, 660, 669], "ζ = 1/4*": [45, 46, 70, 110, 111, 115, 173, 188, 199, 240, 253, 261, 311, 318, 319, 434, 445, 482, 487, 498, 506, 527, 593, 598, 655, 659, 670], "ζ = 1/2": [74, 74, 98, 98, 98, 125, 175, 180, 180, 245, 245, 284, 290, 320, 320, 447, 447, 491, 491, 499, 499, 531, 591, 591, 653, 657, 670]}}, "density_of_states": {"bin_width_cm-1": 40, "percent_of_modes": [0, 7, 11, 6, 7, 4, 11, 6, 3, 1, 4, 7, 11, 5, 7, 0, 10, 0]}, "mean_frequency_cm-1": 347, "mean_frequency_by_element_cm-1": {"La": 117, "Hf": 156, "Sb": 240, "O": 435}, "debye_temperature_of_the_mean_frequency_K": 665, "widest_gap_cm-1": 56, "branch_groups": [{"branches": 9, "range_cm-1": [0, 212], "kinetic_energy_percent": {"La": 31, "Hf": 26, "O": 25, "Sb": 17}}, {"branches": 6, "range_cm-1": [225, 370], "kinetic_energy_percent": {"O": 73, "Sb": 16}}, {"branches": 12, "range_cm-1": [426, 683], "kinetic_energy_percent": {"O": 94}}], "zero_point_energy_meV_per_atom": 64.5, "vibrational_free_energy_meV_per_atom": {"50 K": 64, "100 K": 62, "200 K": 52, "298 K": 34, "600 K": -57, "1000 K": -234}, "vibrational_entropy_J_per_K_mol_atoms": {"50 K": 1.9, "100 K": 6.0, "200 K": 14.1, "298 K": 21.0, "600 K": 36.0, "1000 K": 48.2}, "isochoric_heat_capacity_J_per_K_mol_atoms": {"50 K": 3.7, "100 K": 8.4, "200 K": 15.3, "298 K": 19.2, "600 K": 23.2, "1000 K": 24.3}, "isochoric_specific_heat_at_298_K_J_per_g_K": 0.323, "mean_on_site_force_constant_N_per_m": {"La": 143, "Hf": 382, "Sb": 590, "O": 204}, "rms_displacement_along_one_axis_at_298_K_Å": {"La": 0.081, "Hf": 0.07, "Sb": 0.064, "O": 0.087}, "rms_displacement_along_one_axis_at_0_K_Å": {"La": 0.035, "Hf": 0.03, "Sb": 0.03, "O": 0.056}, "rms_displacement_by_axis_at_298_K_Å": {"La": {"c": 0.068, "perpendicular to c": 0.086}, "Hf": {"c": 0.084, "perpendicular to c": 0.062}, "Sb": {"c": 0.073, "perpendicular to c": 0.059}, "O": {"c": 0.09, "perpendicular to c": 0.086}}}, "ground_state": {"method": "r²SCAN", "program": "dft", "energy_above_hull_meV_per_atom": 37, "magnetic_order": "none"}, "notes_on_the_results": {"notes": ["The zone's boundary is listed only where a wave doubles the cell. The softest mode there has 50% of its kinetic energy on La, 30% on Hf, 10% on O and 10% on Sb. La moves furthest."]}, "run_times": {"this_property": ["r²SCAN single point, 47 runs: from 8 s to 54 s (both of those: 9 atoms, 96 k-points) on 4 vCPUs, summing to 24 min.", "r²SCAN DFPT permittivity and Born charges with their ground state (9 atoms, 81 k-points, further k-points of its own for the field's response): 10 s on 4 vCPUs (AMD EPYC 9R05).", "phonopy, phonon spectrum and thermal properties from given force constants (9 atoms): 3 s on 4 vCPUs (AMD EPYC).", "phonopy, phonon density of states from given force constants (9 atoms): 3 s on 4 vCPUs (AMD EPYC).", "phonopy, phonon dispersion from given force constants (9 atoms): 2 s on 4 vCPUs (AMD EPYC).", "Together these used 98 vCPU-minutes."]}}